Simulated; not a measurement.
{"formula": "CrMoF6", "space_group": "R-3", "property": "band gap and magnetic moments under pressure", "method": {"name": "r²SCAN+U (U = 1 eV on Cr and 2.7 eV on Mo), from cells of slightly less and more volume with the shape and atoms relaxed, at 0 K", "program": "dft", "known_error": "In our tests of r²SCAN on nine mostly stiff crystals without moments, the gap's dE/d ln V was on average 1.0 eV from the measured one and its dE/dP 7 meV per GPa, though a soft crystal's error per GPa can be many times that, and those tests say nothing of a magnet's slopes."}, "notes": ["The remaining notes are on the crystal's structure and ground state.", "The gap in r²SCAN+U may be too narrow, but a U on Mo or W can also open a gap in a crystal that is really a metal.", "r²SCAN+U can choose the wrong magnetic order, or give one to a crystal that really has none."], "caution": "Some of these results are doubtful; see the notes after them.", "values": {"gap_slope_with_pressure_meV_per_GPa": 16.7, "gap_slope_with_log_volume_eV": -0.48, "least_direct_gap_slope_with_log_volume_eV": -1.12, "log_moment_slope_with_log_volume": 0.0, "hydrostatic_bulk_modulus_GPa": 28.9}, "structure": {"cell": {"a": 5.067, "c": 13.883}, "sites": [["Cr", "3a", 0, 0, 0], ["Mo", "3b", 0, 0, 0.5], ["F", "18f", 0.0156, 0.3725, 0.7467]], "relaxed_in": "r²SCAN+U (U = 1 eV on Cr and 2.7 eV on Mo)", "starting_structure": "a calculated one from the Materials Project"}, "ground_state": {"method": "r²SCAN+U", "program": "dft", "energy_above_hull_meV_per_atom": 0, "band_gap_eV": 3.07, "magnetic_order": "ferrimagnetic"}, "notes_on_the_results": {"notes": ["With 2% less and more volume (steps of 0.02 in ln V), and the shape and atoms relaxed, in the same magnetic order, the pressure changes by +0.63 and −0.53 GPa, which is a bulk modulus of 28.9 GPa. Each 1% of volume changes a by 0.53% and c by −0.07%.", "The r²SCAN+U gap changes by +9 meV when squeezed and by −10 meV when stretched, so dE/d ln V is −0.48 eV and dE/dP is 16.7 meV per GPa.", "The least direct gap changes by +22 meV when squeezed and by −23 meV when stretched, so its dE/d ln V is −1.12 eV and its dE/dP is 38.6 meV per GPa.", "The integral of the spin density's size, which is 0.73 μB per atom, changes by 0.00% when squeezed and by 0.00% when stretched, so d ln m/d ln V is 0.00.", "A slope of under 1 eV in the volume is within the method's error, so even its sign is unsure."]}, "run_times": {"this_property": ["r²SCAN+U relaxation in a fixed cell, 5 runs (8 atoms, 432 k-points, spin-polarised): from 8 s (1 step) to 15 s (4 steps) on 16 vCPUs (AMD EPYC), summing to 61 s.", "r²SCAN+U single point with band energies, 3 runs (8 atoms, 432 k-points, spin-polarised): from 7 s (bands at 43 k-points) to 9 s (bands at 42 k-points) on 16 vCPUs (AMD EPYC), summing to 23 s.", "Together these used 22 vCPU-minutes."]}}